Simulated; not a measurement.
{"molecule": "CoCl2(NH2)", "what": "The cross section and rate for the ionisation of amidodichlorocobalt by electrons, with its polarisability, in the gas", "formula": "H2Cl2CoN", "ligands": {"NH2": "amido"}, "about": "Each species is calculated as one molecule in vacuum, in its lowest form found. Molecules are chosen to fill series, and some have never been made.", "series": ["The ions of MCl2(NH2), in the gas", "The ions of CoCl2X, in the gas", "The ions of CoClₙ(NH2), in the gas"], "method": {"structure": "The lowest form found of the neutral, a quintet, from starts that the learned potential OrbMol-v2 proposed. It was relaxed in ωB97X-D3(BJ), in PySCF.", "cross_section": "The binary-encounter-Bethe (BEB) model of Kim and Rudd (Phys. Rev. A 50, 3954), a formula with no fitted constant, on the binding and kinetic energies of Hartree–Fock orbitals from PySCF 2.15.1. Those are in def2-TZVP. The level with the largest share (65%) of the orbital that ωB97X-D3(BJ)'s ion lacks is moved to ωB97M-V's vertical ionisation energy, as is any that lies above that, and the others keep Hartree–Fock's energies, which are often too deep. The rates depend strongly on those levels, so they're rougher than the peak. It's the total over all the ions that a collision gives, but leaves out excitation followed by autoionisation. Orbitals of like energies are listed together. Atoms beyond Ne have that basis uncontracted, and SBKJC core potentials, after Huo and Kim (Chem. Phys. Lett. 319, 576). Ionisation from those cores is left out.", "on_G₀W₀'s_levels": "The same sum, on ωB97X-D3(BJ)'s orbitals in that basis, with their binding energies from PySCF's G₀W₀ (density-fitted, by analytic continuation), and with no level moved. Each estimates a band of the photoelectron spectrum, without spin–orbit coupling, though beyond about 20 eV a real band often breaks up into satellites. Levels that DFT puts deeper than 40 eV only keep DFT's energies, and are marked so. A level's make-up is Löwdin's, in the free atoms' orbitals. Each spin has levels of its own, which only roughly stand for the ion's multiplets.", "dipole_and_polarisability": "ωB97M-V without its VV10 term, in PySCF, with all electrons in x2c-TZVPPall and diffuse functions. The polarisability is the electronic part alone, from the dipole in small static fields."}, "checks_against_measurements": ["On 1 measured peak cross section of a transition metal's compound, BEB on Hartree–Fock's levels is off by 0.30 Å² (2.0%), but that is too few to judge. BEB on G₀W₀'s levels is off by 9.7%.", "The rates, and the cross sections away from the peak, aren't checked.", "On 23 measured first photoelectron bands of transition metals' compounds (mostly closed shells), G₀W₀ is off by a mean of 0.25 eV (2.6%) and at most 0.7 eV, which passes the limit of 5% that was set beforehand. Their deeper levels aren't checked.", "On 16 measured polarisabilities (of hydrides, halides, three metallocenes and OsO4), ωB97M-V is off by a mean of 0.31 Å³ (3.6%), which passes the limit of 6% that was set beforehand, as do its trends. It had no case like this one, so this counts as unchecked."], "doubts": ["Some of these results are doubtful; see the notes after them."], "vertical_ionisation_energy_eV": {"ωB97M-V": 10.05, "PBE0-D3(BJ)": 9.81, "r²SCAN-D4": 9.54, "B2GP-PLYP-D3(BJ)": 9.76, "CCSD(T)": 9.89}, "Hartree–Fock_orbitals_[binding_eV,kinetic_eV,electrons]": [[10.8, 83.3, 1], [12.1, 24.0, 2], [12.1, 28.0, 2], [12.3, 34.6, 1], [12.5, 26.0, 3], [13.2, 29.0, 1], [13.5, 30.5, 1], [13.8, 39.4, 1], [14.0, 30.6, 1], [14.5, 48.3, 1], [16.9, 53.4, 2], [18.8, 189.9, 1, "moved to the ionisation energy"], [19.1, 35.6, 1], [19.5, 42.5, 1], [22.5, 218.7, 1], [24.1, 231.9, 2], [25.0, 212.6, 2], [28.8, 16.4, 2], [29.2, 29.2, 1], [29.3, 22.9, 1], [31.0, 49.5, 1], [33.1, 55.3, 1], [79.9, 114.4, 2], [81.5, 114.5, 1], [92.2, 117.8, 2], [93.8, 118.6, 1], [124.8, 60.4, 1], [135.2, 61.7, 1], [425.0, 601.9, 2]], "BEB_cross_section_Å²": {"12 eV": 0.0671, "15 eV": 1.37, "20 eV": 3.93, "30 eV": 7.43, "50 eV": 10.5, "70 eV": 11.2, "100 eV": 11.1, "200 eV": 9.07, "500 eV": 5.54, "1000 eV": 3.43}, "its_peak": {"eV": 78, "Å²": 11.3}, "BEB_rate_coefficient_for_Maxwellian_electrons_m³_per_s": {"kT = 2 eV": {"value": 1.7e-16, "with_the_methods'_highest_and_lowest_ionisation_energies": [1.7e-16, 1.8e-16]}, "kT = 3 eV": {"value": 1.8e-15, "with_the_methods'_highest_and_lowest_ionisation_energies": [1.8e-15, 1.8e-15]}, "kT = 5 eV": {"value": 1.3e-14, "with_the_methods'_highest_and_lowest_ionisation_energies": [1.3e-14, 1.3e-14]}, "kT = 10 eV": {"value": 7.4e-14, "with_the_methods'_highest_and_lowest_ionisation_energies": [7.4e-14, 7.4e-14]}}, "on_G₀W₀'s_levels": {"G₀W₀_levels_[binding_eV,kinetic_eV,electrons,make-up]": [[10.9, 66.2, 2, "58% Cl 3p, 22% N 2p"], [11.2, 47.4, 1, "93% Cl 3p"], [11.2, 64.4, 1, "73% Cl 3p, 23% Co 3d"], [11.3, 31.3, 1, "89% Cl 3p"], [11.4, 39.8, 1, "95% Cl 3p"], [11.4, 51.3, 1, "63% Cl 3p, 31% N 2p"], [11.5, 62.4, 1, "64% Cl 3p, 26% Co 3d"], [11.5, 95.6, 1, "52% Cl 3p, 38% Co 3d"], [11.7, 38.3, 1, "84% Cl 3p"], [12.2, 34.2, 1, "94% Cl 3p"], [12.3, 42.4, 1, "61% N 2p, 35% Cl 3p"], [12.6, 50.4, 1, "79% Cl 3p"], [12.7, 39.9, 1, "79% Cl 3p"], [13.3, 103.7, 1, "46% Co 3d, 44% Cl 3p"], [13.3, 140.3, 1, "51% Co 3d, 27% N 2p"], [14.6, 204.2, 1, "91% Co 3d"], [15.1, 141.0, 1, "60% Co 3d, 22% Cl 3p"], [15.1, 209.4, 1, "93% Co 3d"], [15.2, 59.4, 1, "65% N 2p"], [15.6, 161.1, 1, "65% Co 3d"], [16.7, 156.3, 1, "67% Co 3d, 27% N 2p"], [17.8, 37.3, 1, "65% N 2p, 31% H 1s"], [18.1, 73.6, 1, "52% N 2p, 22% Co 3d"], [24.4, 16.8, 3, "94% Cl 3s"], [24.8, 16.7, 1, "88% Cl 3s"], [27.2, 51.3, 1, "63% N 2s, 30% H 1s"], [28.2, 53.4, 1, "66% N 2s, 28% H 1s"], [70.0, 114.0, 3, "99% Co 3p", "DFT's"], [74.8, 116.1, 3, "100% Co 3p", "DFT's"], [108.3, 60.0, 1, "99% Co 3s", "DFT's"], [112.8, 60.8, 1, "99% Co 3s", "DFT's"], [393.7, 601.4, 2, "100% N 1s", "DFT's"]], "BEB_cross_section_Å²": {"12 eV": 0.253, "15 eV": 1.76, "20 eV": 4.36, "30 eV": 8.03, "50 eV": 11.4, "70 eV": 12.3, "100 eV": 12.3, "200 eV": 10.3, "500 eV": 6.38, "1000 eV": 3.97}, "its_peak": {"eV": 84, "Å²": 12.4}, "BEB_rate_coefficient_for_Maxwellian_electrons_m³_per_s": {"kT = 2 eV": 2.4e-16, "kT = 3 eV": 2.2e-15, "kT = 5 eV": 1.5e-14, "kT = 10 eV": 8.1e-14}, "agreement": "Its first level, at 10.86 eV, is 8% above ωB97M-V's vertical ionisation energy. Its peak is 10% above that on Hartree–Fock's levels, and its rate at kT = 3 eV is 23% above theirs."}, "in_ωB97M-V": {"dipole_moment_D": 3.91, "mean_polarisability_Å³": 12.7}, "atoms_in_ωB97X-D3(BJ)_Å": "Co 0.000 0.000 0.000; Cl -1.719 0.912 -0.821; Cl 0.446 -0.167 2.057; N 1.198 -0.703 -1.167; H 1.085 -0.703 -2.174; H 2.068 -1.147 -0.899", "notes_on_the_results": {"doubts": ["In B2GP-PLYP-D3(BJ), CoCl2(NH2) slid away from the electronic state that it started in."]}, "run_times": ["ωB97X-D3(BJ) relaxations of a neutral species, with its vibrations, and its single points in four functionals and with spin–orbit coupling, and its ions at that structure, its Hartree–Fock orbitals and its dipole in small fields, in PySCF (6 atoms): 2,434 s on 4 vCPUs (AMD EPYC).", "ωB97X-D3(BJ) single points of a neutral and its cation, with the neutral's Hartree–Fock orbitals and G0W0 levels, in PySCF (6 atoms): 158 s on 4 vCPUs (Intel Xeon)."]}